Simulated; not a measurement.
{"formula": "La3CuGeSe7", "space_group": "P6_3", "property": "the gap in a hybrid whose share of exact exchange follows the crystal's screening", "method": {"name": "a dielectric-dependent hybrid, starting from the crystal as relaxed in r²SCAN+rVV10", "program": "dft", "run_in": "DD-r²SCANH with spin–orbit coupling", "in_general": "DD-r²SCANH is r²SCAN with a share 1/ε∞ of exact exchange at every range. Elements beyond Ni bring spin–orbit coupling, except beside some lanthanides. Zero-point motion, narrowing wide gaps by up to 1 eV, is omitted. Allowing for both, over 39 solids (Riemelmoser et al., 2026, Nat. Commun. 17, 8323) its mean error was 0.1 eV for gaps under 4.5 eV and 0.4 above. HSE06 rivals it only below 2 eV. The DFT code gives the permittivity and the levels, and our own scripts find the band edges among them.", "caveats": ["This hybrid has no fitted number, but its authors chose r²SCAN as its base by agreement with measured band gaps, and this crystal may have been among those compared."]}, "structure": {"cell": {"a": 10.718, "c": 6.154}, "sites": [["La", "6c", 0.1306, 0.3562, 0], ["Cu", "2a", 0, 0, 0.0274], ["Ge", "2b", "1/3", "2/3", 0.4147], ["Se", "2b", "1/3", "2/3", 0.7924], ["Se", "6c", 0.0926, 0.2524, 0.5165], ["Se", "6c", 0.1006, 0.5797, 0.2644]], "relaxed_in": "r²SCAN+rVV10", "starting_structure": "a measured one from the Crystallography Open Database"}, "values": {"band_gap_by_DD-r²SCANH_in_eV": 2.17, "excess_of_the_least_direct_gap_over_the_band_gap_by_DD-r²SCANH_in_eV": 0.08, "electronic_permittivity_by_r²SCAN": 7.98}, "notes_on_the_results": {"notes": ["The DFT code calculated the crystal as relaxed in r²SCAN+rVV10, with no atom moved, in the dielectric-dependent hybrid DD-r²SCANH, which here is r²SCAN with 12.5% exact exchange at every range.", "That share is the inverse of the electronic permittivity, which by perturbation theory in r²SCAN is 7.98, the mean of the principal values 7.82, 8.06 and 8.06.", "Band gap in DD-r²SCANH, with spin–orbit coupling: 2.17 eV, indirect, from a point near k = (0, 0, 0.12) to a point near k = (0, 0, 0.35). At their nearest, the two edges' k-points lie 0.23 Å⁻¹ apart. The least direct gap is 2.25 eV, at a point near k = (0, 0, 0.33). Without the coupling the band gap is 2.28 eV. The change that the coupling makes was found on a coarser k-mesh. Here k is in the reciprocal axes of the conventional cell."]}, "run_times": {"this_calculation": ["r²SCAN DFPT permittivity and Born charges with their ground state (24 atoms, 45 k-points, further k-points of its own for the field's response): 56 s on 16 vCPUs (AMD EPYC).", "r²SCAN-based global hybrid single point with band energies (24 atoms, 36 k-points, bands at 6 k-points): 6.0 min on 32 vCPUs (AMD EPYC).", "r²SCAN-based global hybrid single point with band energies (24 atoms, 12 k-points, bands at 7 k-points): 7.5 min on 16 vCPUs (AMD EPYC).", "r²SCAN+SOC single point with band energies (24 atoms, 16 k-points, with a search for the band edges over many further k-points): 36 s on 16 vCPUs (AMD EPYC).", "r²SCAN-based global hybrid+SOC single point with band energies (24 atoms, 12 k-points, bands at 3 k-points): 54 min on 8 vCPUs (AMD EPYC).", "Together these used 13 vCPU-hours."]}}